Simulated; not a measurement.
{"formula": "ZnNiF4", "space_group": "Cmmm", "property": "altermagnetism and spin splitting", "method": {"name": "r²SCAN+U (U = 2.4 eV on Ni)", "program": "dft", "known_error": "Its classing of a given order agreed with a second analysis for all 137 antiferromagnets in our tests, so it is as sure as the calculated order and structure."}, "notes": ["These values belong to the calculated collinear order, which may well not be the real one, and another order would have others.", "The remaining notes are on the crystal's structure and ground state.", "In our tests on five chlorides and bromides, the gap in r²SCAN with a U was up to 1.5 eV too narrow. We have tested no fluoride, whose gap may be several eV too narrow.", "r²SCAN+U can choose the wrong magnetic order, or give one to a crystal that really has none."], "structure": {"cell": {"a": 6.63, "b": 6.62, "c": 3.101}, "sites": [["Zn", "2a", 0, 0, 0], ["Ni", "2c", 0.5, 0, 0.5], ["F", "4g", 0.3048, 0, 0], ["F", "4j", 0, 0.1981, 0.5]], "relaxed_in": "r²SCAN+U (U = 2.4 eV on Ni)", "starting_structure": "a calculated one from the Open Quantum Materials Database"}, "values": {"is_altermagnet": false, "largest_spin_moment_within_a_sphere_μB": 1.75}, "ground_state": {"method": "r²SCAN+U", "program": "dft", "energy_above_hull_meV_per_atom": 2, "magnetic_order": "antiferromagnetic"}, "notes_on_the_results": {"notes": ["In the calculated order, spins are opposed in all of the Ni–Ni pairs at 3.10 Å. The real crystal's pattern can be another.", "It isn't an altermagnet, since a translation takes one spin's atoms to the other's, which makes the two spins' bands the same at every k-point. None of the orders that were searched is one."]}}